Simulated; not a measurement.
{"material": "amorphous B₀.₅Sc₀.₅O₁.₂₉N₀.₁₄ on 4H-SiC", "family": "amorphous insulators on GaN and silicon carbide", "design": {"channel": "4H-SiC", "host": "Sc", "guest": "B", "share": 0.5, "nitrogen": 0.1}, "what": "one periodic stack of amorphous B₀.₅Sc₀.₅O₁.₂₉N₀.₁₄ and 4H-SiC(0001), with two interfaces", "formula": "Sc23B23C120H24N8O69Si120", "method": "Quenched from the melt with the learned potential PET-MAD, and partly relaxed in r²SCAN with the channel's inner planes held. The barriers use this stack's line-up, HSE06 edges for the channel, and dielectric-dependent PBE0 edges for the vibrating glass. The channel is two mirrored halves, whose backs are capped with hydrogen and face each other across a gap.", "check_against_measurements": {"summary": "Barriers for holes were compared with 18 photoemission values from three groups, mostly of simple oxides on GaN. A change of insulator within one group's values was 0.63 eV off, against 1.03 eV for predicting no change, but among the metal oxides alone it was hardly better than predicting no change. Barriers for electrons failed the same check (1.6 eV off, no better than no change), and oxynitrides, the interface's own dipole and the other properties are unchecked.", "properties": {"barrier for holes": {"bar": "missed, with an error in a change of 0.63 eV, where 0.5 was allowed and predicting no change gives 1.03", "least_change_taken_as_resolved": "0.65 eV"}}, "failed": {"barrier for electrons": "an error in a change of 1.63 eV, against a bar of 0.50 and 1.60 for predicting no change"}}, "known_limit": "Against 12 measured cases on GaN and SiC, ten of this method's conduction edges were within about 0.8 eV, as often high as low. MgO's was about 3 eV too low, and that of an oxide of Al and Ti 1.5 eV too high. So a change in the barrier for electrons between insulators was no better than predicting none.", "caveats": ["By our own rule, a cell is partly crystallised if its cations' strongest Bragg peak is over half a perfect crystal's. Glassy ones have 0.15 to 0.4 of it, and some lie between.", "The hybrid's gaps of these glasses can miss those of real films by about 2 eV either way. Silica's is 9.9 eV against a measured 8.9 (Afanas'ev and Stesmans, 2000), and MgO's barriers on GaN are 2.3 eV for holes and 0.1 for electrons, against a measured 1.2 and 2.8 (Supardan and colleagues, 2019)."], "quench_ps": 13.8, "partly_crystallised": false, "strongest_bragg_peak_of_the_cations": 0.177, "barriers_ev": {"electrons": 1.474, "holes": 1.988}, "r2scan_gap_at_one_k_point_ev": 2.831, "largest_force_left_ev_angstrom": 0.289, "structure_from_learned_potential": {"lattice_angstrom": [[9.228, 5.328, 0.0], [-9.228, 5.328, 0.0], [0.0, 0.0, 45.3]], "sites_fractional": [["Si", 0.0017, 0.5054, 0.6029], ["Si", 0.1645, 0.8378, 0.6067], ["Si", 0.9956, 0.9988, 0.6033], ["Si", 0.1611, 0.331, 0.6047], ["Si", 0.3256, 0.6632, 0.6053], ["Si", 0.3311, 0.1665, 0.6062], ["Si", 0.4985, 0.4985, 0.6065], ["Si", 0.6702, 0.8347, 0.6042], ["Si", 0.5041, 0.0052, 0.6094], ["Si", 0.6648, 0.3288, 0.6052], ["Si", 0.8303, 0.6663, 0.6042], ["Si", 0.8379, 0.1713, 0.6039], ["C", 0.1665, 0.6724, 0.5903], ["C", 0.3348, 0.001, 0.5929], ["C", 0.1642, 0.1663, 0.5914], ["C", 0.3305, 0.4977, 0.5922], ["C", 0.4984, 0.8328, 0.5943], ["C", 0.499, 0.3328, 0.5919], ["C", 0.6631, 0.6652, 0.5908], ["C", 0.8319, 0.0023, 0.5899], ["C", 0.668, 0.1652, 0.5913], ["C", 0.8308, 0.4985, 0.5914], ["C", 0.9984, 0.8333, 0.5907], ["C", 0.0011, 0.3375, 0.59], ["Si", 0.167, 0.6684, 0.5491], ["Si", 0.334, 0.0002, 0.5505], ["Si", 0.1665, 0.1666, 0.5494], ["Si", 0.3328, 0.4994, 0.5498], ["Si", 0.4994, 0.8338, 0.5505], ["Si", 0.4998, 0.3331, 0.5499], ["Si", 0.6657, 0.6661, 0.5493], ["Si", 0.8328, 0.0003, 0.5487], ["Si", 0.6663, 0.1659, 0.5497], ["Si", 0.8325, 0.4994, 0.5494], ["Si", 0.0002, 0.8333, 0.5493], ["Si", 0.0003, 0.3341, 0.5488], ["C", 0.1667, 0.5, 0.5356], ["C", 0.3333, 0.8333, 0.5356], ["C", 0.1667, 1.0, 0.5356], ["C", 0.3333, 0.3333, 0.5356], ["C", 0.5, 0.6667, 0.5356], ["C", 0.5, 0.1667, 0.5356], ["C", 0.6667, 0.5, 0.5356], ["C", 0.8333, 0.8333, 0.5356], ["C", 0.6667, 1.0, 0.5356], ["C", 0.8333, 0.3333, 0.5356], ["C", 0.0, 0.6667, 0.5356], ["C", 0.0, 0.1667, 0.5356], ["Si", 0.1667, 0.5, 0.4938], ["Si", 0.3333, 0.8333, 0.4938], ["Si", 0.1667, 1.0, 0.4938], ["Si", 0.3333, 0.3333, 0.4938], ["Si", 0.5, 0.6667, 0.4938], ["Si", 0.5, 0.1667, 0.4938], ["Si", 0.6667, 0.5, 0.4938], ["Si", 0.8333, 0.8333, 0.4938], ["Si", 0.6667, 1.0, 0.4938], ["Si", 0.8333, 0.3333, 0.4938], ["Si", 0.0, 0.6667, 0.4938], ["Si", 0.0, 0.1667, 0.4938], ["C", 0.1667, 0.6667, 0.4799], ["C", 0.3333, 0.0, 0.4799], ["C", 0.1667, 0.1667, 0.4799], ["C", 0.3333, 0.5, 0.4799], ["C", 0.5, 0.8333, 0.4799], ["C", 0.5, 0.3333, 0.4799], ["C", 0.6667, 0.6667, 0.4799], ["C", 0.8333, 0.0, 0.4799], ["C", 0.6667, 0.1667, 0.4799], ["C", 0.8333, 0.5, 0.4799], ["C", 0.0, 0.8333, 0.4799], ["C", 0.0, 0.3333, 0.4799], ["Si", 0.1667, 0.6667, 0.4382], ["Si", 0.3333, 0.0, 0.4382], ["Si", 0.1667, 0.1667, 0.4382], ["Si", 0.3333, 0.5, 0.4382], ["Si", 0.5, 0.8333, 0.4382], ["Si", 0.5, 0.3333, 0.4382], ["Si", 0.6667, 0.6667, 0.4382], ["Si", 0.8333, 0.0, 0.4382], ["Si", 0.6667, 0.1667, 0.4382], ["Si", 0.8333, 0.5, 0.4382], ["Si", 0.0, 0.8333, 0.4382], ["Si", 0.0, 0.3333, 0.4382], ["C", 1.0, 0.5, 0.4244], ["C", 0.1667, 0.8333, 0.4244], ["C", 0.0, 0.0, 0.4244], ["C", 0.1667, 0.3333, 0.4244], ["C", 0.3333, 0.6667, 0.4244], ["C", 0.3333, 0.1667, 0.4244], ["C", 0.5, 0.5, 0.4244], ["C", 0.6667, 0.8333, 0.4244], ["C", 0.5, 1.0, 0.4244], ["C", 0.6667, 0.3333, 0.4244], ["C", 0.8333, 0.6667, 0.4244], ["C", 0.8333, 0.1667, 0.4244], ["Si", 1.0, 0.5, 0.3826], ["Si", 0.1667, 0.8333, 0.3826], ["Si", 0.0, 0.0, 0.3826], ["Si", 0.1667, 0.3333, 0.3826], ["Si", 0.3333, 0.6667, 0.3826], ["Si", 0.3333, 0.1667, 0.3826], ["Si", 0.5, 0.5, 0.3826], ["Si", 0.6667, 0.8333, 0.3826], ["Si", 0.5, 1.0, 0.3826], ["Si", 0.6667, 0.3333, 0.3826], ["Si", 0.8333, 0.6667, 0.3826], ["Si", 0.8333, 0.1667, 0.3826], ["C", 0.1667, 0.6667, 0.3687], ["C", 0.3333, 0.0, 0.3687], ["C", 0.1667, 0.1667, 0.3687], ["C", 0.3333, 0.5, 0.3687], ["C", 0.5, 0.8333, 0.3687], ["C", 0.5, 0.3333, 0.3687], ["C", 0.6667, 0.6667, 0.3687], ["C", 0.8333, 0.0, 0.3687], ["C", 0.6667, 0.1667, 0.3687], ["C", 0.8333, 0.5, 0.3687], ["C", 0.0, 0.8333, 0.3687], ["C", 0.0, 0.3333, 0.3687], ["H", 0.1667, 0.6667, 0.3451], ["H", 0.3333, 0.0, 0.3451], ["H", 0.1667, 0.1667, 0.3451], ["H", 0.3333, 0.5, 0.3451], ["H", 0.5, 0.8333, 0.3451], ["H", 0.5, 0.3333, 0.3451], ["H", 0.6667, 0.6667, 0.3451], ["H", 0.8333, 0.0, 0.3451], ["H", 0.6667, 0.1667, 0.3451], ["H", 0.8333, 0.5, 0.3451], ["H", 0.0, 0.8333, 0.3451], ["H", 0.0, 0.3333, 0.3451], ["Si", 0.0031, 0.5061, 0.0004], ["Si", 0.1706, 0.8371, 1.0], ["Si", 0.9948, 0.9998, 0.9995], ["Si", 0.1705, 0.3395, 0.9996], ["Si", 0.3311, 0.6636, 0.999], ["Si", 0.3332, 0.1708, 0.0005], ["Si", 0.5011, 0.504, 0.9993], ["Si", 0.671, 0.8338, 0.0002], ["Si", 0.5, 0.0016, 0.0017], ["Si", 0.6629, 0.3331, 0.9996], ["Si", 0.8305, 0.6629, 0.9979], ["Si", 0.8287, 0.167, 0.0014], ["C", 0.1688, 0.6705, 0.0144], ["C", 0.3342, 0.0029, 0.0143], ["C", 0.1631, 0.1675, 0.0127], ["C", 0.3348, 0.5016, 0.0144], ["C", 0.5007, 0.8328, 0.0121], ["C", 0.5005, 0.3368, 0.0135], ["C", 0.6688, 0.6679, 0.0138], ["C", 0.8321, 0.0021, 0.0144], ["C", 0.6646, 0.1691, 0.0154], ["C", 0.8316, 0.4989, 0.0132], ["C", 0.999, 0.833, 0.012], ["C", 0.9998, 0.335, 0.0127], ["Si", 0.1672, 0.6674, 0.0557], ["Si", 0.3335, 0.0004, 0.0558], ["Si", 0.1658, 0.1669, 0.0552], ["Si", 0.3338, 0.5003, 0.0556], ["Si", 0.5, 0.8327, 0.0551], ["Si", 0.5005, 0.3342, 0.0554], ["Si", 0.6672, 0.6667, 0.0554], ["Si", 0.8331, 0.0002, 0.0559], ["Si", 0.6662, 0.1675, 0.0564], ["Si", 0.8327, 0.4999, 0.0552], ["Si", 0.9994, 0.8328, 0.0548], ["Si", 0.0002, 0.3338, 0.0553], ["C", 0.1667, 0.5, 0.0694], ["C", 0.3333, 0.8333, 0.0694], ["C", 0.1667, 1.0, 0.0694], ["C", 0.3333, 0.3333, 0.0694], ["C", 0.5, 0.6667, 0.0694], ["C", 0.5, 0.1667, 0.0694], ["C", 0.6667, 0.5, 0.0694], ["C", 0.8333, 0.8333, 0.0694], ["C", 0.6667, 1.0, 0.0694], ["C", 0.8333, 0.3333, 0.0694], ["C", 0.0, 0.6667, 0.0694], ["C", 0.0, 0.1667, 0.0694], ["Si", 0.1667, 0.5, 0.1112], ["Si", 0.3333, 0.8333, 0.1112], ["Si", 0.1667, 1.0, 0.1112], ["Si", 0.3333, 0.3333, 0.1112], ["Si", 0.5, 0.6667, 0.1112], ["Si", 0.5, 0.1667, 0.1112], ["Si", 0.6667, 0.5, 0.1112], ["Si", 0.8333, 0.8333, 0.1112], ["Si", 0.6667, 1.0, 0.1112], ["Si", 0.8333, 0.3333, 0.1112], ["Si", 0.0, 0.6667, 0.1112], ["Si", 0.0, 0.1667, 0.1112], ["C", 0.1667, 0.6667, 0.1251], ["C", 0.3333, 0.0, 0.1251], ["C", 0.1667, 0.1667, 0.1251], ["C", 0.3333, 0.5, 0.1251], ["C", 0.5, 0.8333, 0.1251], ["C", 0.5, 0.3333, 0.1251], ["C", 0.6667, 0.6667, 0.1251], ["C", 0.8333, 0.0, 0.1251], ["C", 0.6667, 0.1667, 0.1251], ["C", 0.8333, 0.5, 0.1251], ["C", 0.0, 0.8333, 0.1251], ["C", 0.0, 0.3333, 0.1251], ["Si", 0.1667, 0.6667, 0.1668], ["Si", 0.3333, 0.0, 0.1668], ["Si", 0.1667, 0.1667, 0.1668], ["Si", 0.3333, 0.5, 0.1668], ["Si", 0.5, 0.8333, 0.1668], ["Si", 0.5, 0.3333, 0.1668], ["Si", 0.6667, 0.6667, 0.1668], ["Si", 0.8333, 0.0, 0.1668], ["Si", 0.6667, 0.1667, 0.1668], ["Si", 0.8333, 0.5, 0.1668], ["Si", 0.0, 0.8333, 0.1668], ["Si", 0.0, 0.3333, 0.1668], ["C", 1.0, 0.5, 0.1805], ["C", 0.1667, 0.8333, 0.1805], ["C", 0.0, 0.0, 0.1805], ["C", 0.1667, 0.3333, 0.1805], ["C", 0.3333, 0.6667, 0.1805], ["C", 0.3333, 0.1667, 0.1805], ["C", 0.5, 0.5, 0.1805], ["C", 0.6667, 0.8333, 0.1805], ["C", 0.5, 1.0, 0.1805], ["C", 0.6667, 0.3333, 0.1805], ["C", 0.8333, 0.6667, 0.1805], ["C", 0.8333, 0.1667, 0.1805], ["Si", 1.0, 0.5, 0.2223], ["Si", 0.1667, 0.8333, 0.2223], ["Si", 0.0, 0.0, 0.2223], ["Si", 0.1667, 0.3333, 0.2223], ["Si", 0.3333, 0.6667, 0.2223], ["Si", 0.3333, 0.1667, 0.2223], ["Si", 0.5, 0.5, 0.2223], ["Si", 0.6667, 0.8333, 0.2223], ["Si", 0.5, 1.0, 0.2223], ["Si", 0.6667, 0.3333, 0.2223], ["Si", 0.8333, 0.6667, 0.2223], ["Si", 0.8333, 0.1667, 0.2223], ["C", 0.1667, 0.6667, 0.2363], ["C", 0.3333, 0.0, 0.2363], ["C", 0.1667, 0.1667, 0.2363], ["C", 0.3333, 0.5, 0.2363], ["C", 0.5, 0.8333, 0.2363], ["C", 0.5, 0.3333, 0.2363], ["C", 0.6667, 0.6667, 0.2363], ["C", 0.8333, 0.0, 0.2363], ["C", 0.6667, 0.1667, 0.2363], ["C", 0.8333, 0.5, 0.2363], ["C", 0.0, 0.8333, 0.2363], ["C", 0.0, 0.3333, 0.2363], ["H", 0.1667, 0.6667, 0.2599], ["H", 0.3333, 0.0, 0.2599], ["H", 0.1667, 0.1667, 0.2599], ["H", 0.3333, 0.5, 0.2599], ["H", 0.5, 0.8333, 0.2599], ["H", 0.5, 0.3333, 0.2599], ["H", 0.6667, 0.6667, 0.2599], ["H", 0.8333, 0.0, 0.2599], ["H", 0.6667, 0.1667, 0.2599], ["H", 0.8333, 0.5, 0.2599], ["H", 0.0, 0.8333, 0.2599], ["H", 0.0, 0.3333, 0.2599], ["O", 0.3619, 0.0352, 0.7954], ["O", 0.4514, 0.5199, 0.7004], ["O", 0.7236, 0.6829, 0.8017], ["Sc", 0.3822, 0.0338, 0.7482], ["B", 0.5565, 0.6608, 0.8726], ["Sc", 0.2837, 0.6622, 0.8314], ["O", 0.559, 0.9963, 0.804], ["O", 0.0087, 0.5761, 0.9083], ["B", 0.4323, 0.2925, 0.7618], ["O", 0.0218, 0.524, 0.6394], ["O", 0.2157, 0.4936, 0.9188], ["O", 0.5512, 0.7691, 0.6956], ["B", 0.8479, 0.6859, 0.8094], ["B", 0.5952, 0.3051, 0.9296], ["N", 0.4661, 0.6055, 0.8977], ["O", 0.1931, 0.8499, 0.9636], ["O", 0.8237, 0.4971, 0.745], ["Sc", 0.9615, 0.6722, 0.6728], ["Sc", 0.8471, 0.4878, 0.937], ["O", 0.3321, 0.175, 0.9652], ["O", 0.329, 0.1533, 0.8462], ["Sc", 0.188, 0.9767, 0.825], ["O", 0.3439, 0.8778, 0.8332], ["N", 0.311, 0.6412, 0.9616], ["B", 0.9991, 0.2663, 0.6555], ["O", 0.6662, 0.1986, 0.6861], ["O", 0.2195, 0.8696, 0.9041], ["B", 0.3162, 0.5508, 0.8944], ["B", 0.4579, 0.6445, 0.711], ["B", 0.8442, 0.8957, 0.6532], ["O", 0.4947, 0.4964, 0.6426], ["O", 0.9715, 0.9883, 0.6393], ["O", 0.2078, 0.841, 0.7543], ["Sc", 0.8653, 0.9075, 0.875], ["O", 0.185, 0.3656, 0.9634], ["O", 0.7861, 0.1533, 0.9654], ["B", 0.1573, 0.5977, 0.6542], ["Sc", 0.9727, 0.9959, 0.7134], ["B", 0.4202, 0.9702, 0.8107], ["N", 0.1759, 0.0693, 0.9073], ["O", 0.0124, 0.5263, 0.9646], ["O", 0.843, 0.5849, 0.8301], ["B", 0.3703, 0.6334, 0.7647], ["Sc", 0.5107, 0.5444, 0.809], ["B", 0.8346, 0.9014, 0.9487], ["O", 0.4532, 0.2537, 0.6933], ["O", 0.8192, 0.2869, 0.908], ["N", 0.5279, 0.0341, 0.647], ["O", 0.4549, 0.4053, 0.778], ["Sc", 0.317, 0.0395, 0.936], ["N", 0.3756, 0.6524, 0.7356], ["O", 0.3816, 0.9471, 0.7058], ["O", 0.518, 0.6977, 0.8456], ["Sc", 0.6643, 0.907, 0.8294], ["Sc", 0.9035, 0.9373, 0.7837], ["O", 0.7548, 0.5499, 0.6911], ["O", 0.0695, 0.8097, 0.7047], ["B", 0.1202, 0.1518, 0.8996], ["O", 0.6995, 0.6827, 0.8745], ["O", 0.6997, 0.9984, 0.8692], ["O", 0.9785, 0.787, 0.7979], ["O", 0.06, 0.8935, 0.867], ["Sc", 0.2673, 0.0103, 0.6759], ["Sc", 0.0118, 0.4055, 0.8895], ["O", 0.8709, 0.1897, 0.6402], ["B", 0.6205, 0.9911, 0.7754], ["Sc", 0.3344, 0.3166, 0.6761], ["Sc", 0.6298, 0.6215, 0.9303], ["B", 0.9233, 0.4574, 0.7378], ["O", 0.7052, 0.841, 0.6404], ["O", 0.2885, 0.1798, 0.7554], ["O", 0.135, 0.3186, 0.6418], ["O", 0.51, 0.4115, 0.8438], ["O", 0.2889, 0.6414, 0.6411], ["O", 0.8598, 0.9361, 0.8323], ["Sc", 0.7012, 0.474, 0.8679], ["Sc", 0.6565, 0.1481, 0.8851], ["O", 0.892, 0.8417, 0.7453], ["Sc", 0.2326, 0.7309, 0.7203], ["O", 0.8174, 0.642, 0.9616], ["O", 0.152, 0.8399, 0.643], ["O", 0.5241, 0.0308, 0.9647], ["O", 0.8237, 0.0838, 0.7086], ["B", 0.66, 0.1581, 0.9614], ["O", 0.8893, 0.4334, 0.857], ["O", 0.8246, 0.6681, 0.6397], ["O", 0.5646, 0.0033, 0.75], ["O", 0.7, 0.8353, 0.9637], ["O", 0.1642, 0.1108, 0.692], ["O", 0.6648, 0.3093, 0.6411], ["O", 0.5837, 0.2509, 0.8577], ["O", 0.5078, 0.5144, 0.9637], ["B", 0.4641, 0.2635, 0.8483], ["O", 0.063, 0.5613, 0.7406], ["O", 0.0012, 0.2981, 0.6847], ["O", 0.5158, 0.169, 0.9164], ["O", 0.8692, 0.3176, 0.7261], ["O", 0.9637, 0.9874, 0.9632], ["O", 0.8227, 0.8616, 0.9201], ["B", 0.1495, 0.937, 0.8915], ["O", 0.5319, 0.2619, 0.7504], ["Sc", 0.653, 0.3548, 0.7119], ["B", 0.2471, 0.4994, 0.9499], ["B", 0.1549, 0.1366, 0.7688], ["Sc", 0.5893, 0.9817, 0.6978], ["O", 0.1389, 0.6245, 0.682], ["B", 0.6168, 0.1803, 0.6571], ["Sc", 0.988, 0.7245, 0.7494], ["O", 0.1248, 0.0808, 0.7969], ["O", 0.0394, 0.1191, 0.7534], ["O", 0.0493, 0.2094, 0.8904], ["O", 0.8415, 0.8492, 0.6809], ["O", 0.7264, 0.9611, 0.7821], ["O", 0.0781, 0.5997, 0.8242], ["B", 0.8939, 0.2315, 0.7065], ["B", 0.9476, 0.5403, 0.8361], ["N", 0.662, 0.2982, 0.9598], ["Sc", 0.175, 0.6931, 0.9349], ["Sc", 0.6448, 0.6401, 0.6734], ["O", 0.2355, 0.5402, 0.8696], ["N", 0.3741, 0.6269, 0.794], ["O", 0.3174, 0.1667, 0.6418], ["N", 0.6516, 0.4406, 0.9145]]}, "structure_after_r2scan": {"lattice_angstrom": [[9.228, 5.328, 0.0], [-9.228, 5.328, 0.0], [0.0, 0.0, 45.3]], "sites_fractional": [["Si", 0.0023, 0.5039, 0.603], ["Si", 0.1651, 0.8363, 0.6064], ["Si", 0.9961, 0.9972, 0.6033], ["Si", 0.1622, 0.3297, 0.6043], ["Si", 0.3263, 0.6621, 0.6053], ["Si", 0.3313, 0.1663, 0.6051], ["Si", 0.4992, 0.497, 0.6062], ["Si", 0.6705, 0.8337, 0.6047], ["Si", 0.5, 0.0045, 0.6083], ["Si", 0.6665, 0.327, 0.6057], ["Si", 0.8307, 0.6645, 0.6041], ["Si", 0.8386, 0.1695, 0.6039], ["C", 0.167, 0.6708, 0.5904], ["C", 0.3327, 0.9999, 0.5919], ["C", 0.1638, 0.165, 0.591], ["C", 0.3315, 0.4971, 0.5922], ["C", 0.4987, 0.8322, 0.5946], ["C", 0.501, 0.332, 0.5919], ["C", 0.6637, 0.6647, 0.591], ["C", 0.8322, 0.0007, 0.5901], ["C", 0.6685, 0.1639, 0.5912], ["C", 0.8314, 0.4971, 0.5916], ["C", 0.9986, 0.8319, 0.5908], ["C", 0.0014, 0.3365, 0.5901], ["Si", 0.167, 0.6682, 0.5492], ["Si", 0.3333, 0.9997, 0.5501], ["Si", 0.1661, 0.1662, 0.5493], ["Si", 0.333, 0.4993, 0.5498], ["Si", 0.4996, 0.8334, 0.5506], ["Si", 0.5005, 0.3331, 0.5499], ["Si", 0.6657, 0.666, 0.5495], ["Si", 0.8327, 1.0, 0.5489], ["Si", 0.6666, 0.1657, 0.5497], ["Si", 0.8326, 0.499, 0.5495], ["Si", 0.0003, 0.8331, 0.5494], ["Si", 0.0002, 0.3339, 0.5488], ["C", 0.1667, 0.5, 0.5356], ["C", 0.3333, 0.8333, 0.5356], ["C", 0.1667, 1.0, 0.5356], ["C", 0.3333, 0.3333, 0.5356], ["C", 0.5, 0.6667, 0.5356], ["C", 0.5, 0.1667, 0.5356], ["C", 0.6667, 0.5, 0.5356], ["C", 0.8333, 0.8333, 0.5356], ["C", 0.6667, 1.0, 0.5356], ["C", 0.8333, 0.3333, 0.5356], ["C", 0.0, 0.6667, 0.5356], ["C", 0.0, 0.1667, 0.5356], ["Si", 0.1667, 0.5, 0.4938], ["Si", 0.3333, 0.8333, 0.4938], ["Si", 0.1667, 1.0, 0.4938], ["Si", 0.3333, 0.3333, 0.4938], ["Si", 0.5, 0.6667, 0.4938], ["Si", 0.5, 0.1667, 0.4938], ["Si", 0.6667, 0.5, 0.4938], ["Si", 0.8333, 0.8333, 0.4938], ["Si", 0.6667, 1.0, 0.4938], ["Si", 0.8333, 0.3333, 0.4938], ["Si", 0.0, 0.6667, 0.4938], ["Si", 0.0, 0.1667, 0.4938], ["C", 0.1667, 0.6667, 0.4799], ["C", 0.3333, 0.0, 0.4799], ["C", 0.1667, 0.1667, 0.4799], ["C", 0.3333, 0.5, 0.4799], ["C", 0.5, 0.8333, 0.4799], ["C", 0.5, 0.3333, 0.4799], ["C", 0.6667, 0.6667, 0.4799], ["C", 0.8333, 0.0, 0.4799], ["C", 0.6667, 0.1667, 0.4799], ["C", 0.8333, 0.5, 0.4799], ["C", 0.0, 0.8333, 0.4799], ["C", 0.0, 0.3333, 0.4799], ["Si", 0.1667, 0.6667, 0.4382], ["Si", 0.3333, 0.0, 0.4382], ["Si", 0.1667, 0.1667, 0.4382], ["Si", 0.3333, 0.5, 0.4382], ["Si", 0.5, 0.8333, 0.4382], ["Si", 0.5, 0.3333, 0.4382], ["Si", 0.6667, 0.6667, 0.4382], ["Si", 0.8333, 0.0, 0.4382], ["Si", 0.6667, 0.1667, 0.4382], ["Si", 0.8333, 0.5, 0.4382], ["Si", 0.0, 0.8333, 0.4382], ["Si", 0.0, 0.3333, 0.4382], ["C", 1.0, 0.5, 0.4244], ["C", 0.1667, 0.8333, 0.4244], ["C", 0.0, 0.0, 0.4244], ["C", 0.1667, 0.3333, 0.4244], ["C", 0.3333, 0.6667, 0.4244], ["C", 0.3333, 0.1667, 0.4244], ["C", 0.5, 0.5, 0.4244], ["C", 0.6667, 0.8333, 0.4244], ["C", 0.5, 1.0, 0.4244], ["C", 0.6667, 0.3333, 0.4244], ["C", 0.8333, 0.6667, 0.4244], ["C", 0.8333, 0.1667, 0.4244], ["Si", 1.0, 0.5, 0.3826], ["Si", 0.1667, 0.8333, 0.3826], ["Si", 0.0, 0.0, 0.3826], ["Si", 0.1667, 0.3333, 0.3826], ["Si", 0.3333, 0.6667, 0.3826], ["Si", 0.3333, 0.1667, 0.3826], ["Si", 0.5, 0.5, 0.3826], ["Si", 0.6667, 0.8333, 0.3826], ["Si", 0.5, 1.0, 0.3826], ["Si", 0.6667, 0.3333, 0.3826], ["Si", 0.8333, 0.6667, 0.3826], ["Si", 0.8333, 0.1667, 0.3826], ["C", 0.1667, 0.6667, 0.3687], ["C", 0.3333, 0.0, 0.3687], ["C", 0.1667, 0.1667, 0.3687], ["C", 0.3333, 0.5, 0.3687], ["C", 0.5, 0.8333, 0.3687], ["C", 0.5, 0.3333, 0.3687], ["C", 0.6667, 0.6667, 0.3687], ["C", 0.8333, 0.0, 0.3687], ["C", 0.6667, 0.1667, 0.3687], ["C", 0.8333, 0.5, 0.3687], ["C", 0.0, 0.8333, 0.3687], ["C", 0.0, 0.3333, 0.3687], ["H", 0.1667, 0.6667, 0.3451], ["H", 0.3333, 0.0, 0.3451], ["H", 0.1667, 0.1667, 0.3451], ["H", 0.3333, 0.5, 0.3451], ["H", 0.5, 0.8333, 0.3451], ["H", 0.5, 0.3333, 0.3451], ["H", 0.6667, 0.6667, 0.3451], ["H", 0.8333, 0.0, 0.3451], ["H", 0.6667, 0.1667, 0.3451], ["H", 0.8333, 0.5, 0.3451], ["H", 0.0, 0.8333, 0.3451], ["H", 0.0, 0.3333, 0.3451], ["Si", 0.0042, 0.5052, 0.0005], ["Si", 0.1714, 0.8359, 0.9998], ["Si", 0.9956, 0.9987, 0.9993], ["Si", 0.1707, 0.338, 1.0], ["Si", 0.3325, 0.6627, 0.9995], ["Si", 0.3332, 0.1694, 0.9999], ["Si", 0.501, 0.502, 0.9994], ["Si", 0.672, 0.8328, 0.0], ["Si", 0.4999, 0.0004, 0.0018], ["Si", 0.6647, 0.3328, 0.9996], ["Si", 0.8313, 0.6611, 0.9977], ["Si", 0.8288, 0.165, 0.0014], ["C", 0.1697, 0.6697, 0.0145], ["C", 0.3344, 0.0022, 0.0143], ["C", 0.1638, 0.1664, 0.0126], ["C", 0.3355, 0.5002, 0.0148], ["C", 0.502, 0.8325, 0.0122], ["C", 0.5006, 0.3351, 0.0134], ["C", 0.6691, 0.6666, 0.0137], ["C", 0.8331, 0.001, 0.0144], ["C", 0.6651, 0.1679, 0.0155], ["C", 0.833, 0.4983, 0.0133], ["C", 0.9998, 0.8321, 0.0118], ["C", 0.9999, 0.3336, 0.0127], ["Si", 0.1672, 0.6673, 0.0556], ["Si", 0.3335, 0.0003, 0.0557], ["Si", 0.1658, 0.1665, 0.055], ["Si", 0.3339, 0.5, 0.0557], ["Si", 0.5003, 0.8326, 0.0551], ["Si", 0.5005, 0.3339, 0.0553], ["Si", 0.6672, 0.6664, 0.0552], ["Si", 0.8333, 0.0, 0.0558], ["Si", 0.6662, 0.1674, 0.0563], ["Si", 0.8328, 0.4996, 0.0552], ["Si", 0.9996, 0.8325, 0.0547], ["Si", 1.0, 0.3333, 0.0552], ["C", 0.1667, 0.5, 0.0694], ["C", 0.3333, 0.8333, 0.0694], ["C", 0.1667, 1.0, 0.0694], ["C", 0.3333, 0.3333, 0.0694], ["C", 0.5, 0.6667, 0.0694], ["C", 0.5, 0.1667, 0.0694], ["C", 0.6667, 0.5, 0.0694], ["C", 0.8333, 0.8333, 0.0694], ["C", 0.6667, 1.0, 0.0694], ["C", 0.8333, 0.3333, 0.0694], ["C", 0.0, 0.6667, 0.0694], ["C", 0.0, 0.1667, 0.0694], ["Si", 0.1667, 0.5, 0.1112], ["Si", 0.3333, 0.8333, 0.1112], ["Si", 0.1667, 1.0, 0.1112], ["Si", 0.3333, 0.3333, 0.1112], ["Si", 0.5, 0.6667, 0.1112], ["Si", 0.5, 0.1667, 0.1112], ["Si", 0.6667, 0.5, 0.1112], ["Si", 0.8333, 0.8333, 0.1112], ["Si", 0.6667, 1.0, 0.1112], ["Si", 0.8333, 0.3333, 0.1112], ["Si", 0.0, 0.6667, 0.1112], ["Si", 0.0, 0.1667, 0.1112], ["C", 0.1667, 0.6667, 0.1251], ["C", 0.3333, 0.0, 0.1251], ["C", 0.1667, 0.1667, 0.1251], ["C", 0.3333, 0.5, 0.1251], ["C", 0.5, 0.8333, 0.1251], ["C", 0.5, 0.3333, 0.1251], ["C", 0.6667, 0.6667, 0.1251], ["C", 0.8333, 0.0, 0.1251], ["C", 0.6667, 0.1667, 0.1251], ["C", 0.8333, 0.5, 0.1251], ["C", 0.0, 0.8333, 0.1251], ["C", 0.0, 0.3333, 0.1251], ["Si", 0.1667, 0.6667, 0.1668], ["Si", 0.3333, 0.0, 0.1668], ["Si", 0.1667, 0.1667, 0.1668], ["Si", 0.3333, 0.5, 0.1668], ["Si", 0.5, 0.8333, 0.1668], ["Si", 0.5, 0.3333, 0.1668], ["Si", 0.6667, 0.6667, 0.1668], ["Si", 0.8333, 0.0, 0.1668], ["Si", 0.6667, 0.1667, 0.1668], ["Si", 0.8333, 0.5, 0.1668], ["Si", 0.0, 0.8333, 0.1668], ["Si", 0.0, 0.3333, 0.1668], ["C", 1.0, 0.5, 0.1805], ["C", 0.1667, 0.8333, 0.1805], ["C", 0.0, 0.0, 0.1805], ["C", 0.1667, 0.3333, 0.1805], ["C", 0.3333, 0.6667, 0.1805], ["C", 0.3333, 0.1667, 0.1805], ["C", 0.5, 0.5, 0.1805], ["C", 0.6667, 0.8333, 0.1805], ["C", 0.5, 1.0, 0.1805], ["C", 0.6667, 0.3333, 0.1805], ["C", 0.8333, 0.6667, 0.1805], ["C", 0.8333, 0.1667, 0.1805], ["Si", 1.0, 0.5, 0.2223], ["Si", 0.1667, 0.8333, 0.2223], ["Si", 0.0, 0.0, 0.2223], ["Si", 0.1667, 0.3333, 0.2223], ["Si", 0.3333, 0.6667, 0.2223], ["Si", 0.3333, 0.1667, 0.2223], ["Si", 0.5, 0.5, 0.2223], ["Si", 0.6667, 0.8333, 0.2223], ["Si", 0.5, 1.0, 0.2223], ["Si", 0.6667, 0.3333, 0.2223], ["Si", 0.8333, 0.6667, 0.2223], ["Si", 0.8333, 0.1667, 0.2223], ["C", 0.1667, 0.6667, 0.2363], ["C", 0.3333, 0.0, 0.2363], ["C", 0.1667, 0.1667, 0.2363], ["C", 0.3333, 0.5, 0.2363], ["C", 0.5, 0.8333, 0.2363], ["C", 0.5, 0.3333, 0.2363], ["C", 0.6667, 0.6667, 0.2363], ["C", 0.8333, 0.0, 0.2363], ["C", 0.6667, 0.1667, 0.2363], ["C", 0.8333, 0.5, 0.2363], ["C", 0.0, 0.8333, 0.2363], ["C", 0.0, 0.3333, 0.2363], ["H", 0.1667, 0.6667, 0.2599], ["H", 0.3333, 0.0, 0.2599], ["H", 0.1667, 0.1667, 0.2599], ["H", 0.3333, 0.5, 0.2599], ["H", 0.5, 0.8333, 0.2599], ["H", 0.5, 0.3333, 0.2599], ["H", 0.6667, 0.6667, 0.2599], ["H", 0.8333, 0.0, 0.2599], ["H", 0.6667, 0.1667, 0.2599], ["H", 0.8333, 0.5, 0.2599], ["H", 0.0, 0.8333, 0.2599], ["H", 0.0, 0.3333, 0.2599], ["O", 0.377, 0.0292, 0.796], ["O", 0.4517, 0.5075, 0.7002], ["O", 0.7362, 0.6746, 0.8042], ["Sc", 0.3889, 0.0218, 0.7488], ["B", 0.5663, 0.6611, 0.872], ["Sc", 0.274, 0.6341, 0.8309], ["O", 0.5379, 0.9389, 0.8034], ["O", 0.0247, 0.575, 0.9075], ["B", 0.4485, 0.2855, 0.7611], ["O", 0.0231, 0.5228, 0.6397], ["O", 0.2316, 0.4929, 0.9194], ["O", 0.56, 0.759, 0.6976], ["B", 0.8565, 0.6699, 0.8118], ["B", 0.6012, 0.3053, 0.9302], ["N", 0.4803, 0.6065, 0.8976], ["O", 0.1978, 0.8472, 0.9636], ["O", 0.8296, 0.4836, 0.7439], ["Sc", 0.963, 0.6716, 0.6729], ["Sc", 0.8584, 0.4796, 0.9353], ["O", 0.332, 0.17, 0.9645], ["O", 0.3177, 0.1423, 0.8464], ["Sc", 0.1936, 0.9605, 0.8249], ["O", 0.3172, 0.8449, 0.8302], ["N", 0.3176, 0.6394, 0.9621], ["B", 0.0026, 0.258, 0.6552], ["O", 0.6692, 0.1784, 0.6855], ["O", 0.2467, 0.8663, 0.9048], ["B", 0.3296, 0.548, 0.8949], ["B", 0.4615, 0.6316, 0.7117], ["B", 0.8468, 0.891, 0.6534], ["O", 0.4967, 0.4935, 0.6424], ["O", 0.9728, 0.9858, 0.6396], ["O", 0.2136, 0.8303, 0.7554], ["Sc", 0.898, 0.8786, 0.8764], ["O", 0.1878, 0.3636, 0.9639], ["O", 0.7825, 0.1476, 0.9657], ["B", 0.1586, 0.5973, 0.6543], ["Sc", 0.9949, 0.9667, 0.7133], ["B", 0.4102, 0.9386, 0.8096], ["N", 0.1728, 0.0452, 0.9064], ["O", 0.0168, 0.5267, 0.9647], ["O", 0.8418, 0.5592, 0.8314], ["B", 0.3627, 0.6064, 0.7647], ["Sc", 0.5172, 0.537, 0.8081], ["B", 0.8368, 0.8975, 0.9486], ["O", 0.467, 0.2461, 0.69], ["O", 0.8432, 0.294, 0.913], ["N", 0.5083, 0.0335, 0.6457], ["O", 0.4824, 0.4037, 0.7766], ["Sc", 0.3313, 0.0354, 0.9368], ["N", 0.377, 0.6381, 0.736], ["O", 0.391, 0.9363, 0.7073], ["O", 0.53, 0.701, 0.8454], ["Sc", 0.682, 0.9153, 0.8331], ["Sc", 0.9107, 0.9242, 0.7851], ["O", 0.756, 0.5398, 0.6903], ["O", 0.0541, 0.789, 0.7085], ["B", 0.1297, 0.1404, 0.9004], ["O", 0.7078, 0.6759, 0.8732], ["O", 0.6914, 0.0256, 0.8667], ["O", 0.9887, 0.7712, 0.801], ["O", 0.0799, 0.8645, 0.8669], ["Sc", 0.3099, 0.0172, 0.6721], ["Sc", 0.0266, 0.3986, 0.8912], ["O", 0.8734, 0.1858, 0.6402], ["B", 0.6246, 0.9696, 0.7772], ["Sc", 0.3366, 0.3043, 0.6759], ["Sc", 0.6377, 0.6189, 0.9321], ["B", 0.9306, 0.4442, 0.7376], ["O", 0.7072, 0.8387, 0.6412], ["O", 0.3022, 0.1739, 0.7565], ["O", 0.1379, 0.3145, 0.6414], ["O", 0.4918, 0.404, 0.8434], ["O", 0.2898, 0.6406, 0.6413], ["O", 0.8756, 0.9323, 0.8371], ["Sc", 0.6852, 0.4686, 0.8674], ["Sc", 0.6835, 0.1843, 0.8837], ["O", 0.8919, 0.822, 0.7483], ["Sc", 0.2358, 0.7203, 0.721], ["O", 0.8175, 0.6374, 0.9616], ["O", 0.1593, 0.8391, 0.6429], ["O", 0.5215, 0.0295, 0.9646], ["O", 0.8323, 0.0709, 0.7095], ["B", 0.6593, 0.156, 0.9614], ["O", 0.8671, 0.3932, 0.8598], ["O", 0.8257, 0.6649, 0.6397], ["O", 0.5758, 0.9887, 0.7512], ["O", 0.7017, 0.8328, 0.9635], ["O", 0.1827, 0.0915, 0.692], ["O", 0.6732, 0.3046, 0.6417], ["O", 0.5722, 0.2505, 0.857], ["O", 0.5061, 0.5094, 0.9637], ["B", 0.4505, 0.2561, 0.848], ["O", 0.07, 0.547, 0.7421], ["O", 0.0087, 0.2828, 0.6848], ["O", 0.5277, 0.1706, 0.9164], ["O", 0.877, 0.3056, 0.7255], ["O", 0.9651, 0.9857, 0.963], ["O", 0.8258, 0.8527, 0.9202], ["B", 0.1687, 0.9218, 0.8916], ["O", 0.5408, 0.2486, 0.7481], ["Sc", 0.6637, 0.3442, 0.71], ["B", 0.2571, 0.4977, 0.9506], ["B", 0.1643, 0.1225, 0.7685], ["Sc", 0.6075, 0.9724, 0.704], ["O", 0.1408, 0.6242, 0.6823], ["B", 0.6159, 0.1713, 0.6569], ["Sc", 0.9894, 0.7054, 0.7514], ["O", 0.1307, 0.0649, 0.7964], ["O", 0.0506, 0.1, 0.7519], ["O", 0.0708, 0.2126, 0.8929], ["O", 0.8482, 0.8398, 0.6807], ["O", 0.7457, 0.9678, 0.7853], ["O", 0.0615, 0.5442, 0.8266], ["B", 0.9032, 0.2173, 0.7067], ["B", 0.9318, 0.4979, 0.8383], ["N", 0.6637, 0.2975, 0.9603], ["Sc", 0.1855, 0.6904, 0.9357], ["Sc", 0.6467, 0.6314, 0.673], ["O", 0.2472, 0.5304, 0.87], ["N", 0.361, 0.5921, 0.7939], ["O", 0.3193, 0.1684, 0.6406], ["N", 0.6597, 0.4387, 0.914]]}, "definitions": "The barrier for holes is the channel's valence edge less the insulator's, and that for electrons is the insulator's conduction edge less the channel's. By our own rule, the glass's valence edge passes over one filled level for every 20 anions, which in oxides usually puts it 0.2 to 0.7 eV under the highest, and with nitrogen can put it further. Its conduction edge passes over up to as many empty levels that are spread over fewer than ten atoms.", "run_times": ["r²SCAN and HSE06 on the channel's crystal (8 atoms): 8 s on 16 vCPUs (Intel Xeon).", "melt, quench and vibrations of the glass with PET-MAD, 6 runs (121 atoms): 3,296 to 3,415 s each on 4 vCPUs (AMD EPYC).", "r²SCAN relaxation of the glass in the DFT code, 6 runs (121 atoms): 228 to 532 s each on 16 vCPUs (AMD EPYC).", "levels of the glass in the DFT code, once with HSE06 and twice with dielectric-dependent PBE0, 6 runs (121 atoms): 295 to 1,188 s each on 16 vCPUs (AMD EPYC, Intel Xeon).", "melt and quench of the insulator on the channel with PET-MAD, 10 runs (291 atoms): 1,593 to 5,458 s each on 16 vCPUs (AMD EPYC).", "r²SCAN relaxation of the stack in the DFT code, 10 runs (387 atoms): 239 to 724 s each on 16 vCPUs (AMD EPYC, Intel Xeon)."]}